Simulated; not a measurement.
{"formula": "HoMgIn", "space_group": "P-62m", "property": "Seebeck coefficient against doping and temperature", "of": {"carriers": "electrons"}, "method": {"name": "Boltzmann equation at a constant relaxation time, on HSE06's bands without spin–orbit coupling, as our own script fitted them to its levels and r²SCAN's", "program": "Our DFT code and BoltzTraP2 26.3.1", "known_error": "In our tests on five undoped semimetals at 300 K, it had the wrong sign in two, and missed the measured coefficients by 8 to 79 μV/K, while it gave another, Fe₂VAl, a false gap of about 1 eV. In later tests with our DFT code on ScAs and WSi₂, whose bands overlap by over 1 eV, it had the right signs, and missed their small coefficients by up to 7 μV/K. Our only test on a doped crystal whose bands overlap by over 0.1 eV in r²SCAN was Cu₃SbSe₄, which is really a semiconductor, and there it missed measured coefficients by up to 370 μV/K. Those tests were with spin–orbit coupling."}, "notes": ["Each mass is that of one parabolic band with as many electrons and the same conductivity or Seebeck coefficient. Those are of the electrons alone, and count the undoped crystal's own among them.", "The values without an axis are for grains of all orientations side by side.", "While one sign of carrier conducts, the coefficient depends on how the relaxation time changes with energy, and not on its length. The second set of values has scattering in proportion to the density of states, which in doped crystals missed measurements by more, nearly always falling short, and sometimes had the wrong sign. Among undoped semimetals it had the measured sign in CoSi, NbP, NbAs, TaAs and ScAs, but on r²SCAN's bands not in Fe₂VAl.", "Doping only moves the Fermi level in the static crystal's bands, which is crude at 10²¹ per cm³. Phonon drag and polarons are left out, and whether the crystal can be so doped or so heated isn't calculated.", "The remaining notes are on the crystal's structure and ground state.", "Ho is calculated as trivalent, with its 4f electrons held in the core, so their moment and levels are left out. Its PAW file is pslibrary's, regenerated with an added f projector that was set by agreement with VASP."], "caution": "Some of these results are doubtful; see the notes after them.", "structure": {"cell": {"a": 7.469, "c": 4.644}, "sites": [["Ho", "3f", 0.4349, 0, 0], ["Mg", "3g", 0.7585, 0, 0.5], ["In", "1a", 0, 0, 0], ["In", "2d", "1/3", "2/3", 0.5]], "relaxed_in": "r²SCAN", "starting_structure": "a calculated one from the Materials Project"}, "values": {"net_doping_per_cm3": [1e+18, 1e+19, 1e+20, 1e+21], "seebeck_coefficient_microvolt_per_K": {"300 K": [-12, -12, -11, -11], "600 K": [-22, -22, -22, -23], "900 K": [-27, -27, -28, -33]}, "seebeck_coefficient_with_scattering_by_density_of_states_microvolt_per_K": {"300 K": [2, 2, 3, 15], "600 K": [4, 4, 6, 26], "900 K": [4, 5, 7, 29]}, "seebeck_coefficient_by_axis_microvolt_per_K": {"a": {"300 K": [-5, -5, -5, -12], "600 K": [-9, -9, -10, -29], "900 K": [-14, -14, -17, -42]}, "c": {"300 K": [-17, -17, -16, -10], "600 K": [-32, -32, -31, -18], "900 K": [-37, -37, -37, -26]}}, "conductivity_over_relaxation_time_1e18_per_ohm_m_s": {"300 K": [79, 79, 82, 100], "600 K": [79, 79, 81, 100], "900 K": [79, 80, 82, 100]}, "conductivity_over_relaxation_time_by_axis_1e18_per_ohm_m_s": {"a": {"300 K": [52, 53, 53, 59], "600 K": [53, 53, 53, 62], "900 K": [54, 54, 55, 65]}, "c": {"300 K": [130, 130, 140, 190], "600 K": [130, 130, 140, 180], "900 K": [130, 130, 140, 170]}}, "undoped_seebeck_coefficient_microvolt_per_K": {"300 K": -12, "600 K": -22, "900 K": -27}, "undoped_seebeck_coefficient_with_scattering_by_density_of_states_microvolt_per_K": {"300 K": 2, "600 K": 4, "900 K": 4}, "undoped_seebeck_coefficient_by_axis_microvolt_per_K": {"a": {"300 K": -5, "600 K": -9, "900 K": -14}, "c": {"300 K": -17, "600 K": -32, "900 K": -37}}, "undoped_conductivity_over_relaxation_time_1e18_per_ohm_m_s": {"300 K": 79, "600 K": 79, "900 K": 79}, "undoped_conductivity_over_relaxation_time_by_axis_1e18_per_ohm_m_s": {"a": {"300 K": 52, "600 K": 53, "900 K": 54}, "c": {"300 K": 130, "600 K": 130, "900 K": 130}}, "undoped_carriers_of_each_sign_per_cm3": {"300 K": 3.6e+20, "600 K": 3.9e+20, "900 K": 4.4e+20}, "fermi_level_above_the_conduction_band_bottom_eV": {"300 K": [0.22, 0.23, 0.25, 0.41], "600 K": [0.22, 0.22, 0.24, 0.39], "900 K": [0.21, 0.21, 0.23, 0.37]}, "conductivity_mass_in_electron_masses": {"300 K": [0.22, 0.22, 0.23, 0.38], "600 K": [0.24, 0.24, 0.25, 0.4], "900 K": [0.28, 0.28, 0.29, 0.43]}, "seebeck_mass_in_electron_masses": {"300 K": [0.55, 0.55, 0.55, 0.69], "600 K": [0.58, 0.58, 0.59, 0.74], "900 K": [0.64, 0.64, 0.66, 0.79]}, "highest_power_factor_over_relaxation_time_1e10_W_per_m_K2_s": {"300 K": 1.2, "600 K": 5.2, "900 K": 11}, "doping_at_that_power_factor_per_cm3": {"300 K": 1e+21, "600 K": 1e+21, "900 K": 1e+21}, "seebeck_coefficient_at_that_power_factor_microvolt_per_K": {"300 K": -11, "600 K": -23, "900 K": -33}, "overlap_of_these_bands_eV": 0.83}, "ground_state": {"method": "r²SCAN", "program": "our DFT code", "energy_above_hull_meV_per_atom": 0, "magnetic_order_without_4f_moments": "none"}, "notes_on_the_results": {"notes": ["The bands are r²SCAN's, corrected by a fit to HSE06's own levels at 75 k-points. Near the edges the fit misses a point that is left out of it by about 12 meV, on average.", "The bands have an overlap of 0.83 eV, against an overlap of 0.75 eV in r²SCAN. A narrow gap or an overlap can change much with the method, and these results with it. The 4f electrons of Ho are held in the core. That leaves out their moments, which would scatter the carriers, and their levels, which may lie in the gap and trap them.", "Within 0.3 eV of their bottom, the conduction bands have minima at a point near k = (0.2, 0.18, 0) (one valley) and at A (one valley, shared by 2 bands, 0.01 eV higher). Here k is in the reciprocal axes of the conventional cell. Valleys with a barrier of under 15 meV between them count as one.", "These bands leave out spin–orbit coupling, which our DFT code can't give with the PAW files that we made to hold 4f in the core. It would change the coefficient wherever it splits or moves a band's edge. In VASP's r²SCAN, the bands have an overlap of 0.79 eV with it, and an overlap of 0.76 eV without.", "BoltzTraP2 interpolated the bands from 618 k-points that symmetry leaves distinct, and misses further points in and around the overlap by about 2 meV.", "If the real crystal has a gap, even HSE06 may leave it too narrow or closed, since the structure was relaxed without one, which can move the bonds that set it.", "The undoped crystal's own electrons and holes change the coefficient by 10 μV/K or more up to 10²⁰ per cm³ at 300 K, up to 10²¹ at 600 K and up to 10²¹ at 900 K, and the second set's often at heavier doping and lower temperature too. Those values hang on the overlap, and on giving electrons and holes the same relaxation time.", "The undoped values hang on the overlap, and the coefficient above all on the assumption that electrons and holes have the same relaxation time. At 300, 600 and 900 K the two sets disagree even in its sign, so the bands alone don't settle it.", "The highest power factor is sought among the dopings of 10¹⁷ to 10²¹ per cm³ that give the coefficient the carriers' own sign, and leave the Fermi level within 0.5 eV of the overlap. At 300, 600 and 900 K it is still rising at one of those limits. At 300, 600 and 900 K its coefficient is under 100 μV/K in size, so the carriers' own conduction of heat would leave a poor thermoelectric.", "The remaining notes are on the crystal's structure and ground state.", "Learned potentials relaxed some other structures of this formula and put them higher, and DFT didn't calculate them, so one may still be lower."]}, "run_times": {"this_property": ["Our DFT code, r²SCAN single point with band energies, 4 runs (9 atoms, 324 k-points): from 11 s (bands at 9 k-points) to 26 s (bands at 20 k-points) on 4 vCPUs, summing to 69 s.", "Our DFT code, r²SCAN single point with band energies, 5 runs (9 atoms, 324 k-points): from 9 s (bands at 133 k-points) to 12 s (bands at 127 k-points) on 16 vCPUs (AMD EPYC), summing to 54 s.", "Gaussian-process model of a hybrid's correction to the bands, 4 runs: 2 s each on 4 vCPUs (AMD EPYC), summing to 8 s.", "Our DFT code, HSE06 single point with band energies, 3 runs (9 atoms, 45 k-points, light settings): from 2.9 min (bands at 20 k-points) to 4.9 min (bands at 26 k-points) on 16 vCPUs (AMD EPYC), summing to 11 min.", "BoltzTraP2, band interpolation and Boltzmann transport (9 atoms, 13 bands, 618 irreducible k-points): 23 s on 4 vCPUs (AMD EPYC).", "BoltzTraP2, band interpolation and search for valleys (9 atoms, 13 bands, 618 irreducible k-points): 17 s on 4 vCPUs (AMD EPYC).", "Together these used 3.3 vCPU-hours."]}}